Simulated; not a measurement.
{"series": "The residual resistivity of amorphous Rh–Si", "what_changes": "the share of Si", "about": "These values are gathered from the members' own records, and the series may have further members that aren't given here. A pair of members is compared in the methods that have both. The methods disagree on it if two put it in opposite orders, each by more than any stated margin, and it's otherwise too close to tell if one is within that margin. Signs are counted likewise. A percentage is null where the mean size is within the margin. Agreement between methods doesn't show that they're right.", "quantities": [{"quantity": "the residual resistivity, in µΩ·cm", "methods_and_checks": ["The Kubo–Greenwood formula on plane-wave DFT in VASP, with our own extrapolation from an added scattering rate η to none, in three glasses of about 140 atoms that a learned potential quenched, with their atoms at rest after relaxations by a learned potential and then PBEsol. The cells' scatter leaves a value unsure by several per cent or more, in all the methods alike, so close members' order is unsure. We haven't tested the size of the glass's cell, or the speed of its quench. This method missed its lab check on glasses. r²SCAN (or PBEsol, for one with moments) was off by a factor of 1.5 on average, where our limit for passing is 1.35, against the measured resistivities of 14 amorphous alloys of transition metals with Si, Al or N. It was too low for 12 of them, and sevenfold too low for the richest in Si. It also put two of Ti with Si in the wrong order, among three pairs that differ only in composition. All were of two elements, only one had N, and none had Cu, Ru, Rh, Ir, B, C, O or two transition metals."], "members": [{"member": "33.3 at.% Si", "r²SCAN": 144.0, "PBEsol": 142.0, "LDA": 142.0}, {"member": "50.0 at.% Si", "note": "Above about 300 µΩ·cm, localisation and the functionals' too small gaps matter, so the true value may be far higher. A relaxation stopped early, with forces of up to 0.14 eV/Å and pressures of up to 0.2 GPa.", "r²SCAN": 328.0, "PBEsol": 312.0, "LDA": 309.0}, {"member": "65.0 at.% Si", "note": "In our lab check, glasses with 65% of Si or more came out too low, by up to sevenfold.", "r²SCAN": 289.0, "PBEsol": 270.0, "LDA": 268.0}, {"member": "80.0 at.% Si", "note": "In our lab check, glasses with 65% of Si or more came out too low, by up to sevenfold.", "r²SCAN": 299.0, "PBEsol": 265.0, "LDA": 265.0}], "agreement": {"margin": 10.0, "all methods": {"on_each_member's_sign": {"agree": 4, "disagree": 0}, "on_each_pair's_order": {"agree": 5, "disagree": 0, "too_close_to_tell": 1}}, "PBEsol against r²SCAN": {"on_each_member's_sign": {"agree": 4, "disagree": 0}, "on_each_pair's_order": {"agree": 5, "disagree": 0, "too_close_to_tell": 1}, "mean_difference": -17.8, "mean_absolute_difference_as_percent_of_the_mean_size": 6.7, "mean_absolute_difference_in_changes_between_members_as_percent_of_their_mean_size": 17.6}, "LDA against r²SCAN": {"on_each_member's_sign": {"agree": 4, "disagree": 0}, "on_each_pair's_order": {"agree": 5, "disagree": 0, "too_close_to_tell": 1}, "mean_difference": -19.0, "mean_absolute_difference_as_percent_of_the_mean_size": 7.2, "mean_absolute_difference_in_changes_between_members_as_percent_of_their_mean_size": 17.4}}}]}